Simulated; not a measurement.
{"formula": "Ba3GeO5", "space_group": "P-43m", "property": "Seebeck coefficient against doping and temperature", "of": {"carriers": "electrons"}, "method": {"name": "Boltzmann equation at a constant relaxation time, on r²SCAN's bands with spin–orbit coupling", "program": "The DFT code and BoltzTraP2 26.3.1", "known_error": "In our only tests with gaps over 1 eV in r²SCAN, on three oxides and TiCoSb, whose gaps reach 2.2 eV, it fell short of all 14 measured coefficients, typically by a third."}, "notes": ["BoltzTraP2 interpolated the bands from 209 k-points that symmetry leaves distinct, and misses further points near the edges by about 1 meV.", "Each mass is that of one parabolic band with as many electrons and the same conductivity or Seebeck coefficient.", "While one sign of carrier conducts, the coefficient depends on how the relaxation time changes with energy, and not on its length. The second set of values has scattering in proportion to the density of states, which in doped crystals missed measurements by more, nearly always falling short, and sometimes had the wrong sign.", "The highest power factor is sought among the dopings of 10¹⁷ to 10²¹ per cm³ that give the coefficient the carriers' own sign, and leave the Fermi level within 0.5 eV of the gap.", "Doping only moves the Fermi level in the static crystal's bands, which is crude at 10²¹ per cm³. Phonon drag and polarons are left out, and whether the crystal can be so doped or so heated isn't calculated.", "The remaining notes are on the crystal's structure and ground state.", "The gap in r²SCAN is typically 20 to 30% too narrow, by our tests."], "caution": "Some of these results are doubtful; see the notes after them.", "structure": {"cell": {"a": 5.57}, "sites": [["Ba", "3c", 0, 0.5, 0.5], ["Ge", "1a", 0, 0, 0], ["O", "1b", 0.5, 0.5, 0.5], ["O", "4e", 0.1828, 0.1828, 0.1828]], "relaxed_in": "r²SCAN", "starting_structure": "a calculated one from the Open Quantum Materials Database"}, "values": {"net_doping_per_cm3": [1e+18, 1e+19, 1e+20, 1e+21], "seebeck_coefficient_microvolt_per_K": {"300 K": [-381, -193, -58, null], "600 K": [-471, -277, -108, null], "900 K": [-525, -328, -148, null]}, "seebeck_coefficient_with_scattering_by_density_of_states_microvolt_per_K": {"300 K": [-332, -151, -36, null], "600 K": [-422, -230, -73, null], "900 K": [-474, -279, -105, null]}, "conductivity_over_relaxation_time_1e18_per_ohm_m_s": {"300 K": [0.066, 0.66, 6.3, null], "600 K": [0.064, 0.64, 6.1, null], "900 K": [0.062, 0.62, 6.0, null]}, "fermi_level_above_the_conduction_band_bottom_eV": {"300 K": [-0.05, 0.02, 0.18, null], "600 K": [-0.15, -0.03, 0.17, null], "900 K": [-0.28, -0.09, 0.14, null]}, "conductivity_mass_in_electron_masses": {"300 K": [0.43, 0.43, 0.45, null], "600 K": [0.44, 0.44, 0.46, null], "900 K": [0.45, 0.45, 0.47, null]}, "seebeck_mass_in_electron_masses": {"300 K": [0.42, 0.42, 0.43, null], "600 K": [0.42, 0.42, 0.43, null], "900 K": [0.42, 0.43, 0.43, null]}, "highest_power_factor_over_relaxation_time_1e10_W_per_m_K2_s": {"300 K": 2.7, "600 K": 7.4, "900 K": 13}, "doping_at_that_power_factor_per_cm3": {"300 K": 2e+19, "600 K": 7e+19, "900 K": 1e+20}, "seebeck_coefficient_at_that_power_factor_microvolt_per_K": {"300 K": -130, "600 K": -134, "900 K": -138}, "gap_of_these_bands_eV": 2.9}, "ground_state": {"method": "r²SCAN", "program": "dft", "energy_above_hull_meV_per_atom": 73, "magnetic_order": "none"}, "notes_on_the_results": {"notes": ["The bands have a gap of 2.90 eV, against a gap of 2.91 eV without spin–orbit coupling.", "Within 0.3 eV of their bottom, the conduction bands have minima at Γ (one valley).", "A null Seebeck coefficient at one doping is where the Fermi level would lie over 0.5 eV beyond the gap, which wasn't calculated.", "The remaining notes are on the crystal's structure and ground state.", "The crystal lies 73 meV per atom above another structure of this formula, one from the Materials Project in space group P4/ncc."]}, "run_times": {"this_property": ["r²SCAN+SOC single point with band energies (9 atoms, 54 k-points, bands at 19 k-points): 46 s on 4 vCPUs (Intel Xeon).", "r²SCAN+SOC single point with band energies, 2 runs (9 atoms, 54 k-points): 15 s (bands at 71 k-points) and 66 s (bands at 147 k-points) on 16 vCPUs (Intel Xeon).", "BoltzTraP2, band interpolation and Boltzmann transport (9 atoms, 10 bands, 209 irreducible k-points): 6 s on 4 vCPUs (AMD EPYC).", "BoltzTraP2, band interpolation and search for valleys (9 atoms, 10 bands, 209 irreducible k-points): 3 s on 4 vCPUs (AMD EPYC).", "Together these used 25 vCPU-minutes."]}}